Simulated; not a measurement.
{"formula": "CrV3O9", "space_group": "C2/c", "property": "band gap", "method": {"name": "HSE06, without phonons or spin–orbit coupling", "program": "dft", "known_error": "In our tests on 44 magnetic insulators of 3d metals, HSE06 missed the measured gap, mostly an edge of absorption, by 0.7 eV on average, and was usually too wide."}, "notes": ["HSE06's band edges were sought on its k-mesh, at points where the ground state's bands lie at or near their edges, and where its own levels pointed to a narrower gap. So a place that symmetry doesn't fix is usually taken from those bands, and is only rough.", "Excitations within a partly filled d shell can absorb light far below this gap.", "Coordinates of k are in the reciprocal axes of the conventional cell.", "The remaining notes are on the crystal's structure and ground state.", "r²SCAN+U can choose the wrong magnetic order, or give one to a crystal that really has none."], "structure": {"cell": {"a": 13.934, "b": 6.939, "c": 9.947, "beta": 125.88}, "sites": [["Cr", "4c", 0.25, 0.25, 0], ["V", "4e", 0, 0.4809, 0.25], ["V", "8f", 0.1233, 0.1024, 0.1819], ["O", "4a", 0, 0, 0], ["O", "8f", 0.0745, 0.3309, 0.1967], ["O", "8f", 0.1003, 0.3832, 0.9093], ["O", "8f", 0.1645, 0.0346, 0.8443], ["O", "8f", 0.2339, 0.1266, 0.1638]], "relaxed_in": "r²SCAN+U (U = 1 eV on Cr and 1 eV on V)", "starting_structure": "a calculated one from the Alexandria database"}, "values": {"band_gap_eV": 3.14, "gap_type": "indirect", "valence_top_at": "zone-boundary point k = (1, 0, 0)", "conduction_bottom_at": "Γ", "least_direct_gap_eV": 3.3, "least_direct_gap_at": "near k = (0.22, 0.15, 0.22)", "sizes_of_the_largest_moments_within_atomic_spheres_μB": {"Cr": 2.39}}, "ground_state": {"method": "r²SCAN+U", "program": "dft", "energy_above_hull_meV_per_atom": 16, "band_gap_eV": 1.93, "magnetic_order": "antiferromagnetic"}, "run_times": {"this_property": ["HSE06 single point with band energies (26 atoms, 3×3×3 k-mesh, bands at 7 k-points, spin-polarised): 2.1 min on 16 vCPUs (AMD EPYC)."]}}